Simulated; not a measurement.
{"subject": "Diffusion of one Cu adatom on one layer of pseudomorphic Ru on Ta(110)", "series": ["Adatoms on one layer of pseudomorphic Ru on Ta(110), in which the adatom changes", "Cu adatoms on Ta(110), with a pseudomorphic cap beneath them, in which the cap changes"], "method": {"PBEsol": "Plane-wave PAW in the DFT code, with a cutoff of 420 eV (the middle of a smooth one), 3 × 3 k-points centred on Γ, Gaussian smearing of 0.15 eV extrapolated to zero, and a dipole correction. Sites and saddles were run without spin, unless a test of each found a lower magnetic state. Each site and saddle is converged to 0.03 eV/Å on DFT's own forces, and each saddle's DFT curvature along its path is negative or nearly zero, unless a doubt says otherwise. Forces had an SCF tolerance of 1e-6 eV an atom, which is looser than the default. Each energy had the default, and the program's search for lower electronic states. In a magnetic slab that search keeps the order of the slab's moments.", "r²SCAN+rVV10": "Converged in the same way at its own lattice constant (+0.4%), with a cutoff of 450 eV. Its points began at PBEsol's, and it had no search of its own for other sites or paths.", "RPBE": "Converged in the same way at its own lattice constant (+1.8%), with a cutoff of 420 eV. Its points began at PBEsol's, and it had no search of its own for other sites or paths.", "search": "The learned potential PET-MAD-S v1.6.0, corrected to this case's 77 PBEsol points, proposed the structures. From 11 unlike places it found 6 sites and traced 27 paths between sites, and 2 exchanges with one surface atom, of which DFT followed the lowest if it came within about 0.6 eV of the hops. Every energy here is DFT's, but which sites a saddle joins, and the stability of each point in other directions, rest on that corrected potential.", "left_out": "The energies have no zero-point or thermal part, and no spin–orbit coupling. The cell is neutral, and the surface has no defects but those named."}, "known_errors": ["No measurement on a strained, capped, alloyed or partly covered metal was compared. Against 87 measured barriers on flat faces, mostly of metals, r²SCAN+rVV10's median error is 26% (0.08 eV), more often too high than too low, which misses our mark of 20%. Between cases that share an adatom or a substrate and differ by over 0.1 eV, it has the right order in 169 of 186 pairs, with a mean error of 47% of the mean difference. The measurements have errors too, and those of different laboratories sometimes differ severalfold. On the 67 that all three have, the median errors are 25% in r²SCAN+rVV10, 26% in PBEsol and 19% in RPBE.", "Against 26 measured adsorption energies of metal atoms, nearly all on metals, r²SCAN+rVV10's median error is 26% (0.53 eV; always guessing the measured median gives 15%), and it binds too strongly in 21. That misses our mark of 10%.", "A harder search from other starts, begun on another potential, was made for 24 random cases of this sort. It changed none of 31 barriers by over 0.03 eV, and 2 more had a value in only one of the searches. Rearranged structures are only met by chance, and it met one over 0.1 eV below the usual search's lowest in 1 of those cases. In one its lowest site was 1.6 eV (20%) higher.", "In 15 random cases on flat metals, two more layers with a finer k-mesh and more vacuum changed barriers by a mean of 0.01 eV (2% of their mean size) and at most 0.03 eV, and adsorption energies by a mean of 0.04 eV (1% or less of their mean size) and at most 0.14 eV. In 1 case the larger cell gave no barrier. In one more the two cells' lowest sites were unlike structures, 2.8 eV apart.", "In 11 random cases on flat metals, a wider cell changed barriers by a mean of 0.01 eV (3% of their mean size) and at most 0.07 eV, and adsorption energies by a mean of 0.04 eV (1% of their mean size) and at most 0.11 eV. In one more the two cells' lowest sites were unlike structures, 1.1 eV apart."], "meanings": "An adsorption energy is from the clean slab and the free atom, and is negative where the atom binds. A barrier for hopping is the highest saddle on the lowest route that was found from the adatom's lowest site to a copy of it, less that site's energy. A structure counts as rearranged, and not as a site, if an atom of the slab has left its place, or if the adatom lies over 2 Å below where it would touch the slab from above (by covalent radii). In an exchange the adatom takes a surface atom's place, and that atom becomes the adatom. Its barrier also counts from the lowest site.", "doubts": ["Some of these results are doubtful; see the notes after them."], "energies_eV": {"barrier for hopping, in the easiest direction": {"PBEsol": 0.633, "r²SCAN+rVV10": 0.663, "RPBE": 0.565}, "barrier for exchange with a surface atom": {"PBEsol": 0.57, "r²SCAN+rVV10": 0.586, "RPBE": 0.522}, "adsorption energy": {"PBEsol": -3.888, "r²SCAN+rVV10": -3.82, "RPBE": -2.807}}, "agreement_between_methods": ["The barrier for hopping spans 0.098 eV among these 3 methods, or 16% of their mean size.", "The adsorption energy spans 1.081 eV among these 3 methods, or 31% of their mean size.", "Of the easiest hop and exchange, exchange is lower in PBEsol, r²SCAN+rVV10 and RPBE.", "They agree on the sign of each energy that more than one of them gives."], "rates_per_second": {"about": "At 25, 100, 250 and 400 °C, for crossing one copy of that saddle from the site that its barrier counts from, by transition-state theory with no tunnelling or recrossing. The prefactors haven't been checked against measurements, and an error of 0.1 eV in a barrier changes a rate 49-fold at 25 °C and 5.6-fold at 400 °C.", "hopping, in the easiest direction": {"prefactor": "6.2e12, 7.8e12, 1.1e13, 1.4e13 (assumed to be kT/h, so these rates may be tenfold off or more)", "PBEsol": "1.2e2, 2.2e4, 8.7e6, 2.6e8", "r²SCAN+rVV10": "3.9e1, 8.6e3, 4.5e6, 1.5e8", "RPBE": "1.7e3, 1.8e5, 3.9e7, 8.3e8", "fastest_over_slowest": "45, 21, 8.8, 5.4"}, "exchange with a surface atom": {"prefactor": "6.2e12, 7.8e12, 1.1e13, 1.4e13 (assumed to be kT/h, so these rates may be tenfold off or more)", "PBEsol": "1.4e3, 1.6e5, 3.5e7, 7.6e8", "r²SCAN+rVV10": "7.7e2, 9.5e4, 2.5e7, 5.7e8", "RPBE": "9.3e3, 6.9e5, 1.0e8, 1.7e9", "fastest_over_slowest": "12, 7.3, 4.1, 3"}}, "routes_in_PBEsol": {"barrier for hopping, in the easiest direction": "Routes of this height span the whole plane. On the corrected potential one of them has 3 moves, of 0.7, 2.2 and 0.7 Å, and advances by (2.8, 0.0) Å.", "barrier for exchange with a surface atom": "On the corrected potential the Ru atom that is pushed out ends 3.3 Å from where the adatom was, along [001]."}, "sites_and_saddles_in_PBEsol": {"lowest site": {"place": "a long bridge (the lattice's own site)", "nearest_neighbours_A": "2 Ru at 2.40, 2 Ru at 2.53, 1 Ta at 2.80", "height_over_the_clean_slab's_outermost_atom_A": 1.12, "most_displaced_atom_of_the_slab": "Ru, by 0.38 Å", "adatom's_Bader_charge_e": -0.12, "adatom's_Hirshfeld_moment_muB": 0.0, "change_in_the_work_function_eV": 0.06, "atoms_around_the_adatom_A": "Cu 0.00 0.00 0.00; Ru 1.25 1.76 -1.03; Ru -1.25 -1.77 -1.03; Ru -1.87 1.33 -1.07; Ru 1.87 -1.34 -1.07; Ta 0.00 0.00 -2.80; Ta 2.83 0.03 -3.00; Ta -2.83 -0.03 -3.00; Ta -0.91 2.68 -3.01; Ta 0.91 -2.68 -3.01"}, "saddle of the hop": {"energy_over_the_lowest_site_eV": 0.633, "nearest_neighbours_A": "1 Ru at 2.39, 1 Ru at 2.42, 1 Ru at 2.43, 1 Ta at 2.75", "height_over_the_clean_slab's_outermost_atom_A": 0.86, "most_displaced_atom_of_the_slab": "Ru, by 0.90 Å", "adatom's_Bader_charge_e": -0.1, "adatom's_Hirshfeld_moment_muB": 0.0, "change_in_the_work_function_eV": 0.1, "adatom's_rough_share_of_the_motion_along_the_path": 0.29, "atoms_around_the_adatom_A": "Cu 0.00 0.00 0.00; Ru 0.44 2.20 -0.80; Ru 1.41 -1.80 -0.79; Ru -1.96 -1.19 -0.82; Ta -0.71 0.42 -2.62; Ru -2.43 1.81 -0.83; Ta 2.11 0.47 -2.59; Ta 0.19 -2.25 -2.84; Ru -0.71 -3.67 -0.86; Ru 3.19 2.01 -0.82; Ru 3.98 -0.65 -0.84"}, "saddle of the exchange": {"energy_over_the_lowest_site_eV": 0.57, "nearest_neighbours_A": "1 Ru at 2.38, 1 Ru at 2.52, 1 Ta at 2.55, 1 Ru at 2.59, 1 Ru at 2.60", "height_over_the_clean_slab's_outermost_atom_A": 0.56, "most_displaced_atom_of_the_slab": "Ru, by 1.36 Å, with its neighbours 1 Cu at 2.38, 1 Ru at 2.43, 1 Ru at 2.47, 1 Ru at 2.53, 1 Ta at 2.55 Å", "adatom's_Bader_charge_e": -0.17, "adatom's_Hirshfeld_moment_muB": 0.0, "change_in_the_work_function_eV": 0.13, "adatom's_rough_share_of_the_motion_along_the_path": 0.36, "atoms_around_the_adatom_A": "Cu 0.00 0.00 0.00; Ru -1.39 -1.92 0.18; Ru 1.48 1.97 -0.53; Ta 0.40 0.49 -2.47; Ru 2.32 -1.02 -0.55; Ru -1.59 1.98 -0.55; Ta -2.42 0.43 -2.41; Ta 1.28 -2.21 -2.49; Ru 0.33 -3.54 -0.53; Ta -1.56 -2.27 -2.34; Ru -3.53 -1.04 -0.53; Ta 3.20 0.44 -2.45; Ta -0.58 3.13 -2.52"}, "end of the exchange": {"nearest_neighbours_A": "1 Ru at 2.42, 1 Ta at 2.50, 1 Ru at 2.65, 1 Ru at 2.67, 1 Ru at 2.68, 1 Ta at 2.97", "height_over_the_clean_slab's_outermost_atom_A": 0.25, "most_displaced_atom_of_the_slab": "Ru, by 1.81 Å, with its neighbours 1 Ru at 2.35, 1 Cu at 2.42, 1 Ru at 2.48, 1 Ru at 2.50, 1 Ta at 2.66 Å", "place": "in the place of the atom that it pushed out", "adatom's_Bader_charge_e": -0.15, "adatom's_Hirshfeld_moment_muB": 0.0, "change_in_the_work_function_eV": 0.05, "atoms_around_the_adatom_A": "Cu 0.00 0.00 0.00; Ru -1.32 -1.88 0.75; Ta 0.65 0.86 -2.26; Ru 1.56 2.12 -0.29; Ru -1.35 2.29 -0.25; Ru 2.60 -0.60 -0.26; Ta -1.28 -1.88 -1.91; Ta -2.17 0.81 -2.14; Ru 0.64 -3.14 -0.18; Ru -3.17 -0.53 -0.18; Ta 1.54 -1.83 -2.17; Ta -0.35 3.50 -2.19; Ta 3.48 0.79 -2.17"}, "other site 1": {"energy_over_the_lowest_site_eV": 0.003, "place": "a short bridge", "nearest_neighbours_A": "2 Ru at 2.40, 1 Ru at 2.53, 1 Ru at 2.54, 1 Ta at 2.80", "height_over_the_clean_slab's_outermost_atom_A": 1.12, "most_displaced_atom_of_the_slab": "Ru, by 0.68 Å", "adatom's_Bader_charge_e": -0.12, "adatom's_Hirshfeld_moment_muB": 0.0, "change_in_the_work_function_eV": 0.06, "atoms_around_the_adatom_A": "Cu 0.00 0.00 0.00; Ru 1.26 1.76 -1.04; Ru -1.26 -1.76 -1.04; Ru -1.85 1.37 -1.07; Ru 1.85 -1.37 -1.07; Ta 0.00 0.00 -2.80; Ta 2.83 0.03 -2.98; Ta -2.83 -0.04 -2.98; Ta -0.91 2.68 -3.02; Ta 0.91 -2.69 -3.02"}, "other site 2": {"energy_over_the_lowest_site_eV": 0.19, "nearest_neighbours_A": "1 Ru at 2.44, 1 Ru at 2.49, 1 Ru at 2.58, 1 Ru at 2.62, 1 Ta at 2.63", "height_over_the_clean_slab's_outermost_atom_A": 0.75, "most_displaced_atom_of_the_slab": "Ru, by 1.35 Å, with its neighbours 1 Ta at 2.42, 1 Ru at 2.43, 1 Cu at 2.44, 1 Ru at 2.59, 1 Ta at 2.60 Å", "adatom's_Bader_charge_e": -0.15, "adatom's_Hirshfeld_moment_muB": 0.0, "change_in_the_work_function_eV": 0.13, "atoms_around_the_adatom_A": "Cu 0.00 0.00 0.00; Ru -0.39 -2.33 -0.63; Ru -1.50 1.85 -0.73; Ru 1.49 1.98 -0.70; Ru 2.41 -0.75 -0.69; Ta 0.43 0.43 -2.56; Ta -2.39 0.38 -2.63; Ru -3.37 -0.97 -0.77; Ta 1.39 -2.25 -2.52; Ta -1.52 -2.30 -2.77; Ta -0.56 3.08 -2.70"}}, "clean_surface": {"work_function_eV": {"PBEsol": 4.49, "r²SCAN+rVV10": 4.37, "RPBE": 4.17}, "top_layer's_d_band_centre_from_the_Fermi_level_eV": {"PBEsol": {"Ru": -1.21}}, "largest_Hirshfeld_moment_of_an_atom_muB": {"PBEsol": 0.0, "r²SCAN+rVV10": 0.78, "RPBE": 0.0}}, "free_atom": {"moment_muB": {"PBEsol": 1.0, "r²SCAN+rVV10": 1.0, "RPBE": 1.0}}, "notes_on_the_results": {"doubts": ["The clean slab is magnetic in r²SCAN+rVV10 (up to 0.78 μB on an atom), but not in PBEsol and RPBE. That magnetism may be an error of the functional, which its values then carry.", "The clean slab takes another structure in PBEsol and RPBE than in r²SCAN+rVV10, so their values are for unlike surfaces."]}, "run_times": ["r²SCAN+rVV10 relaxation of a bulk metal in the DFT code (1 atoms): 12 s on 8 vCPUs (AMD EPYC).", "r²SCAN+rVV10 relaxation of a clean slab (64 atoms): 2,377 s on 16 vCPUs (AMD EPYC).", "PBEsol relaxation of a bulk metal in the DFT code (1 atoms): 8 s on 8 vCPUs (AMD EPYC).", "PBEsol relaxation of a clean slab, 2 runs (64 atoms): 88 to 425 s each on 16 vCPUs (AMD EPYC).", "search for sites and paths on the learned potential PET-MAD-S v1.6.0 (65 atoms): 735 s on 8 vCPUs (AMD EPYC).", "PBEsol single points that steer the search in the DFT code, 10 runs (65 atoms): 68 to 479 s each on 16 vCPUs (AMD EPYC, Intel Xeon).", "search for sites and paths on the learned potential PET-MAD-S v1.6.0, corrected to the DFT points so far (65 atoms): 799 s on 8 vCPUs (Intel Xeon).", "search for sites and paths on the learned potential PET-MAD-S v1.6.0, corrected to the DFT points so far, 10 runs (65 atoms): 493 to 779 s each on 16 vCPUs (AMD EPYC).", "PBEsol points that settle a minimum, and its search for lower states, in the DFT code, 3 runs (65 atoms): 582 to 1,130 s each on 16 vCPUs (AMD EPYC, Intel Xeon).", "PBEsol points that settle a saddle, and its search for lower states, in the DFT code, 2 runs (65 atoms): 774 to 1,726 s each on 16 vCPUs (Intel Xeon).", "PBEsol single point of a clean slab, with the search for lower states, in the DFT code (64 atoms): 488 s on 16 vCPUs (AMD EPYC).", "PBEsol states of a free atom in the DFT code (1 atoms): 11 s on 8 vCPUs (AMD EPYC).", "r²SCAN+rVV10 single point of a clean slab, with the search for lower states, in the DFT code (64 atoms): 788 s on 16 vCPUs (Intel Xeon).", "r²SCAN+rVV10 states of a free atom in the DFT code (1 atoms): 31 s on 8 vCPUs (AMD EPYC).", "r²SCAN+rVV10 points that settle a minimum, and its search for lower states, in the DFT code, 3 runs (65 atoms): 3,281 to 5,456 s each on 16 vCPUs (AMD EPYC, Intel Xeon).", "r²SCAN+rVV10 points that settle a saddle, and its search for lower states, in the DFT code, 2 runs (65 atoms): 2,954 to 2,974 s each on 16 vCPUs (AMD EPYC).", "RPBE relaxation of a bulk metal in the DFT code (1 atoms): 9 s on 8 vCPUs (AMD EPYC).", "RPBE relaxation of a clean slab, 2 runs (64 atoms): 101 to 519 s each on 16 vCPUs (AMD EPYC).", "RPBE single point of a clean slab, with the search for lower states, in the DFT code (64 atoms): 1,254 s on 16 vCPUs (Intel Xeon).", "RPBE states of a free atom in the DFT code (1 atoms): 11 s on 8 vCPUs (AMD EPYC).", "RPBE points that settle a minimum, and its search for lower states, in the DFT code, 3 runs (65 atoms): 845 to 1,586 s each on 16 vCPUs (Intel Xeon).", "RPBE points that settle a saddle, and its search for lower states, in the DFT code, 2 runs (65 atoms): 1,415 to 1,664 s each on 16 vCPUs (AMD EPYC 9755, Intel Xeon).", "PBEsol single points that steer the search in the DFT code, 2 runs (65 atoms): 10 to 12 s each on one H100.", "PBEsol points that settle a minimum, and its search for lower states, in the DFT code, 2 runs (65 atoms): 50 to 66 s each on one H100.", "PBEsol points that settle a saddle, and its search for lower states, in the DFT code, 2 runs (65 atoms): 58 to 66 s each on one H100.", "r²SCAN+rVV10 points that settle a saddle, and its search for lower states, in the DFT code (65 atoms): 143 s on one H100.", "RPBE points that settle a saddle, and its search for lower states, in the DFT code (65 atoms): 56 s on one H100."]}